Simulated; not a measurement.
{"formula": "Mn3Co4Al", "space_group": "I4/mmm", "property": "orbital make-up of the electronic states", "method": {"name": "r²SCAN, with Löwdin's projections of the states", "program": "our DFT code", "known_error": "In our tests on 61 crystals, our DFT code and VASP agreed within 0.05 eV on a centre and 1 point on a share nine times in ten, but another choice of orbitals often changes a share by 10 to 60% of itself, and typically moves a centre by 0.1 eV, or by 0.3 for an early metal's d and 0.7 for a metal's p."}, "notes": ["Our DFT code projects the states on free atoms' orbitals, made orthogonal by Löwdin's method, and our own script averages over energy, so counts and shares are approximate.", "A shell's centre is the mean energy of the middle 80% of its filled states, over all its element's atoms, and its marks are the means around their 10% and 90% points. Its count includes its share of the bonds, so a formally empty shell has one too.", "Energies are from the Fermi level, and states are counted down to −12 eV, or −17 for Al 3p. A shell may have gaps between its marks, so its centre is a mean and needn't be a level. Weight in a distant band can pull a mark far out, and the centre too.", "Densities of states are of both spins, and are converged to about 5%, except beside narrow peaks and in dips. Those at the Fermi level are averaged over about 0.1 eV, so beside a steep edge they take in its tail.", "The rest of the states lies in shells that aren't named, such as most elements' outer s, or in no orbital, as between the atoms. Most metals' empty p shells aren't projected on, so their neighbours' counts and shares take in part of that weight.", "The remaining notes are on the crystal's structure and ground state.", "r²SCAN puts the magnetic metals Cr, Fe and Co too low in energy beside many of their compounds, so one that has been made can seem unstable, most of all where that element is among its competing phases.", "r²SCAN can give a metal moments that are too large, or that the real one lacks, and can choose the wrong order.", "r²SCAN's large moments on Mn made several metals' volumes over 5% too large in our tests."], "structure": {"cell": {"a": 4, "c": 11.385}, "sites": [["Mn", "2a", 0, 0, 0], ["Mn", "4e", 0, 0, 0.2507], ["Co", "8g", 0, 0.5, 0.1279], ["Al", "2b", 0, 0, 0.5]], "relaxed_in": "r²SCAN", "starting_structure": "a calculated one from the Alexandria database"}, "values": {"filled_shells": {"Mn 3d": {"electrons_per_atom": 5.8, "centre_eV": -2.15, "lower_mark_eV": -4.2, "upper_mark_eV": -0.6}, "Co 3d": {"electrons_per_atom": 7.9, "centre_eV": -1.78, "lower_mark_eV": -3.7, "upper_mark_eV": -0.6}, "Al 3p": {"electrons_per_atom": 2.7, "centre_eV": -3.5, "lower_mark_eV": -6.2, "upper_mark_eV": -0.8}}, "states_at_the_fermi_level_per_eV_per_atom": 0.52, "mean_states_per_eV_per_atom_in_ranges_from_the_fermi_level": {"−1.5 to 0 eV": 2.0, "−0.3 to 0 eV": 0.69, "0 to 0.3 eV": 0.57, "0 to 1.5 eV": 0.28}, "shares_at_the_fermi_level_percent": {"Co 3d": 49, "Mn 3d": 40, "Al 3p": 3, "the rest": 8}, "states_at_the_fermi_level_per_eV_per_atom_of_its_element": {"Mn 3d": 0.56, "Co 3d": 0.52, "Al 3p": 0.13}}, "ground_state": {"method": "r²SCAN", "program": "our DFT code", "energy_above_hull_meV_per_atom": 45, "magnetic_order": "ferromagnetic"}, "notes_on_the_results": {"notes": ["Within 1.5 eV of the Fermi level the density of states, per eV and atom and averaged over about 0.1 eV, is highest (3.72) at −1.10 eV. It stays above half of that from −1.43 to −0.68 eV. Within 1.5 eV of the Fermi level it is lowest (0.14) at +0.80 eV."]}, "run_times": {"this_property": ["Our DFT code, r²SCAN single point with density of states (8 atoms, 10×10×10 k-mesh, 17×17×17 k-mesh for the density of states, spin-polarised): 40 s on 16 vCPUs (AMD EPYC)."]}}